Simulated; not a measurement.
{"formula": "V4Fe5Zn", "space_group": "P4/mmm", "property": "Bader charges", "method": {"name": "r²SCAN, with Bader's analysis of the density", "program": "our DFT code", "known_error": "In our tests on over 100 crystals, our DFT code's and VASP's mean charges of an element differed by 0.01 e in the median, and by about 0.3 e at most, in perchlorates, where our DFT code's match a calculation with all the electrons."}, "notes": ["Sites are numbered by element in the order of the structure's list, and are given only where an element's atoms differ by 0.05 e or more.", "A Bader charge is not an oxidation state: in a salt it's usually smaller, and in an alloy it also counts how the atoms share the space.", "Our own script averages the atoms' charges, and gives any maximum of the density on a bond between two like atoms of a non-metal or metalloid to those atoms.", "Electrons between the atoms, as in an electride, count as an atom's unless the density has a maximum there.", "The remaining notes are on the crystal's structure and ground state.", "r²SCAN puts the magnetic metals Cr, Fe and Co too low in energy beside many of their compounds, so one that has been made can seem unstable, most of all where that element is among its competing phases.", "r²SCAN can give a metal moments that are too large, or that the real one lacks, and can choose the wrong order."], "structure": {"cell": {"a": 2.952, "c": 14.406}, "sites": [["V", "2g", 0, 0, 0.1024], ["V", "2g", 0, 0, 0.307], ["Fe", "1c", 0.5, 0.5, 0], ["Fe", "2h", 0.5, 0.5, 0.2021], ["Fe", "2h", 0.5, 0.5, 0.3974], ["Zn", "1b", 0, 0, 0.5]], "relaxed_in": "r²SCAN", "starting_structure": "a calculated one from the Open Quantum Materials Database"}, "values": {"mean_charges_e": {"V": 0.83, "Fe": -0.63, "Zn": -0.17}, "charges_of_unlike_sites_e": {"Fe1": -0.77, "Fe2": -0.75, "Fe3": -0.43}, "mean_basin_volumes_Å3": {"V": 10.5, "Fe": 14.1, "Zn": 12.8}}, "ground_state": {"method": "r²SCAN", "program": "our DFT code", "energy_above_hull_meV_per_atom": 89, "magnetic_order": "antiferromagnetic"}, "run_times": {"this_property": ["Our DFT code, r²SCAN single point with Bader charges (20 atoms, 338 k-points, spin-polarised): 56 s on 16 vCPUs (AMD EPYC)."]}}